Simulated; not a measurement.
{"formula": "Li2GeO3", "space_group": "Cmc2_1", "property": "the electronic and static permittivities, Born charges and optical vibrations at Γ", "method": {"name": "the dielectric response, starting from the crystal as relaxed in B3LYP", "program": "our DFT code", "run_in": "B3LYP", "as_run": ["Our DFT code calculated the response to a field and the vibrations at Γ by perturbation theory in B3LYP, for the relaxed crystal. The force constants come from a coarser k-mesh than usual, and are corrected by the change that r²SCAN shows between the two."], "by_quantity": ["birefringence: B3LYP, of the electrons alone, at long wavelengths; in size", "refractive index: B3LYP, of the electrons alone, at long wavelengths"], "in_general": "Perturbation theory gives the electronic permittivity and, except in most magnets, the Born charges. Where it can't take the ground state's functional, another stands in. Harmonic vibrations give the ions' part. Against measurements, r²SCAN's electronic permittivity was typically 5% off (HSE06's 2%), at worst 31% high or 66% low, and the top frequency 3%. Across 120 crystals, r²SCAN's static permittivity was typically 4% off below 20, and 21% above. Our DFT code gives the electrons' response and force constants. A repeat uses VASP. Our own scripts take slopes where runs give only forces or Berry phases, impose symmetry and sum rules, find the modes, and apply Gonze and Lee's formulas."}, "notes": ["Our DFT code calculated the response to a field and the vibrations at Γ by perturbation theory in B3LYP, for the relaxed crystal. The force constants come from a coarser k-mesh than usual, and are corrected by the change that r²SCAN shows between the two."], "structure": {"cell": {"a": 9.629, "b": 5.491, "c": 4.912}, "sites": [["Li", "8b", 0.1771, 0.1556, 0], ["Ge", "4a", 0, 0.3211, 0.4861], ["O", "4a", 0, 0.3683, 0.853], ["O", "8b", 0.153, 0.1812, 0.3934]], "relaxed_in": "B3LYP", "starting_structure": "a measured one from the Crystallography Open Database"}, "values": {"electronic_permittivity": 2.76, "static_permittivity": 6.6, "refractive_index": 1.661, "birefringence": 0.032, "lowest_optical_vibration_at_Γ_in_cm⁻¹": 157, "highest_vibration_at_Γ_without_the_longitudinal_shift_in_cm⁻¹": 797, "highest_vibration_at_Γ_with_the_longitudinal_shift_in_cm⁻¹": 889}, "notes_on_the_results": {"notes": ["Electronic permittivity ε∞, with the ions held: 2.73 along a, 2.72 along b and 2.82 along c, with a mean of 2.76. Well below the gap and above the vibrations, the mean gives a refractive index of 1.661, and the birefringence is 0.032.", "Born charges in e, as means over directions: Li +1.04, Ge +3.06 (principal values +2.79, +3.03 and +3.37), O1 −1.85 (principal values −2.77, −1.57 and −1.21), O2 −1.65 (principal values −2.02, −1.49 and −1.46). For a shift and a field along c they are +1.03, +3.37, −2.42 and −1.50.", "Static permittivity, with the ions free and the cell held: 6.18 along a, 6.17 along b and 7.53 along c, with a mean of 6.63. Of the 3.87 that the ions add to the mean, 0.68 comes from the vibration at 326 cm⁻¹ (kinetic energy 60% Li, 24% O and 16% Ge), 0.48 from that at 342 cm⁻¹ (85% Li and 14% O) and 0.42 from that at 477 cm⁻¹ (72% Li and 28% O). The lowest vibration that adds 0.1 or more is at 239 cm⁻¹ (79% O and 20% Li), and adds 0.22. The polar vibrations' mean frequency, weighted by what each adds and taken over inverse squares, is 382 cm⁻¹.", "Optical vibrations at Γ, without the longitudinal shift, run from 157 to 797 cm⁻¹, and number 33. The lowest one's kinetic energy is 62% Ge and 32% O, and the highest one's 91% O. With the field that a long polar wave brings, the highest frequency in any direction is 889 cm⁻¹, and that vibration's kinetic energy is 75% O and 19% Ge."]}, "run_times": {"this_calculation": ["Our DFT code, B3LYP DFPT Γ-point phonons with their ground state (12 atoms, 36 k-points): 9.6 min on 16 vCPUs (AMD EPYC).", "Our DFT code, r²SCAN DFPT Γ-point phonons with their ground state, 2 runs (12 atoms): 52 s (36 k-points) and 76 s (72 k-points) on 16 vCPUs (Intel Xeon).", "Our DFT code, B3LYP single point (12 atoms, 3×3×3 k-mesh): 10 s on 16 vCPUs (Intel Xeon).", "Our DFT code, B3LYP DFPT permittivity and Born charges with their ground state, 2 runs (12 atoms): 64 s (3×3×3 k-mesh) and 7.9 min (90 k-points) on 16 vCPUs.", "Together these used 5.6 vCPU-hours."]}}